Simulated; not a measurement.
{"formula": "CaNi4AsP2", "space_group": "P4/mmm", "property": "plasma frequency and Fermi velocity", "method": {"name": "r²SCAN", "program": "The DFT code and BoltzTraP2 26.3.1", "known_error": "In our tests on 28 metals, its plasma frequencies missed the measured ones by 13% in the median and were mostly too high, most of all in the magnets Fe and FeSn, at 1.7 and 2.6 times the measured."}, "notes": ["BoltzTraP2 interpolated the bands from 450 irreducible k-points. The sums over the Fermi surface are at 300 K, without spin–orbit coupling. The plasma frequency is Drude's, unscreened. All electrons are taken to have one mean free path λ, which isn't calculated. Correlations that make electrons heavier are left out."], "values": {"plasma_frequency_eV": 4.55, "rms_fermi_velocity_1e5_m_per_s": 4.35, "resistivity_times_mean_free_path_1e-16_ohm_m2": 10.6, "lowest_plasma_frequency_eV": 3.8, "highest_plasma_frequency_eV": 4.88, "resistivity_times_mean_free_path_along_best_axis_1e-16_ohm_m2": 9.39, "resistivity_times_mean_free_path_along_worst_axis_1e-16_ohm_m2": 14.3}, "structure": {"cell": {"a": 3.898, "c": 7.258}, "sites": [["Ca", "1a", 0, 0, 0], ["Ni", "4i", 0, 0.5, 0.3138], ["As", "1b", 0, 0, 0.5], ["P", "2h", 0.5, 0.5, 0.1611]], "relaxed_in": "r²SCAN", "starting_structure": "a calculated one from the Alexandria database"}, "ground_state": {"method": "r²SCAN", "program": "dft", "energy_above_hull_meV_per_atom": 73, "magnetic_order": "none"}, "notes_on_the_results": {"notes": ["The plasma frequency is 4.88 eV in the ab plane and 3.80 along c, with a root mean square of 4.55. On their own k-mesh, these sums have 0.58 states per eV and atom at the Fermi level.", "The resistivity times λ is 9.39 × 10⁻¹⁶ Ω m² in the ab plane and 14.3 along c, with a harmonic mean of 10.6."]}, "run_times": {"this_property": ["r²SCAN single point with band energies, 2 runs (8 atoms, 384 k-points): 14 s (bands at 75 k-points) and 16 s (bands at 192 k-points) on 4 vCPUs (AMD EPYC).", "r²SCAN single point with band energies, 3 runs (8 atoms, 384 k-points): from 8 s (bands at 450 k-points) to 14 s (bands at 320 k-points) on 16 vCPUs (AMD EPYC), summing to 35 s.", "BoltzTraP2, band interpolation and Boltzmann transport, 3 runs (8 atoms, 5 bands): from 5 s (75 irreducible k-points) to 6 s (450 irreducible k-points) on 4 vCPUs (AMD EPYC), summing to 16 s.", "Together these used 12 vCPU-minutes."]}}